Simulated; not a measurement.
{"formula": "Rh5Al2As", "space_group": "Pbam", "property": "optical response and colour of a metal", "method": {"name": "r²SCAN", "program": "dft", "known_error": "In our tests on 21 metals, its reflectance near 633 nm missed the measured one by 4 percentage points in the median, but by 19 to 28 in copper, TiN and AuAl₂, and in an earlier test by 38 in VN."}, "notes": ["The spectrum is that of independent particles, without local fields or spin–orbit coupling. The free electrons' damping isn't calculated, but taken as 0.1 eV. The transitions between bands are smeared by 0.1 eV, and their lifetimes, which would smooth peaks and dips, are left out.", "A reflectance is a flat surface's at normal incidence, and the colour is that of its mirror reflection in daylight. They and ε are means over polarisations. The film is free-standing and has that mean ε, and the sunlight is AM1.5G. The sphere is far smaller than the wavelength, and a value for a range is a mean over photon energy.", "The lowest plasmon is taken as the first energy at which ε₁ rises through zero with an ε₂ under 2, or under 5 if that zero is sharp. The strongest peak of energy loss can lie far higher. Over 8 eV ε₁ often grazes zero, so the plasmon can be many eV wide, and another zero could have counted. Its energy hasn't been tested against measurement."], "values": {"unscreened_plasma_energy_of_free_electrons_eV": 2.6, "least_unscreened_plasma_energy_over_polarisations_eV": 2.3, "polarisation_of_plasmon_and_onset": "along c", "lowest_plasmon_eV": 20.98, "interband_onset_eV": null, "reflectance_percent": {"450 nm": 58, "550 nm": 58, "633 nm": 58, "650 nm": 57}, "permittivity_at_633_nm": {"ε1": 4.2, "ε2": 30}, "interband_ε2": {"0.5 eV": 59, "0.75 eV": 38, "1 eV": 31, "1.25 eV": 32, "1.5 eV": 29, "2 eV": 29, "3 eV": 13, "5 eV": 7.3}, "colour_CIELAB": {"L*": 81, "a*": -1, "b*": 1, "C*": 2}, "sunlight_absorbed_by_an_opaque_piece_percent": 42, "daylight_through_a_10_nm_film_percent": 16, "width_of_hyperbolic_range_eV": 0.0, "absorption_of_a_small_sphere_in_water_um2_per_um3": {"400 to 700 nm": 13, "700 to 1350 nm": 4.0}, "mean_interband_ε2_from_800_to_2500_nm": 36}, "structure": {"cell": {"a": 5.365, "b": 10.124, "c": 4.038}, "sites": [["Rh", "2a", 0, 0, 0], ["Rh", "4g", 0.1327, 0.2738, 0], ["Rh", "4h", 0.1681, 0.6051, 0.5], ["Al", "4h", 0.1216, 0.8532, 0.5], ["As", "2c", 0, 0.5, 0]], "relaxed_in": "r²SCAN", "starting_structure": "a calculated one, made by putting other elements into a structure from the Materials Project or the Crystallography Open Database and relaxing it with the learned potential PET-OMat"}, "ground_state": {"method": "r²SCAN", "program": "dft", "energy_above_hull_meV_per_atom": 47, "magnetic_order": "none"}, "notes_on_the_results": {"notes": ["The free electrons' plasma energy is 2.60 eV (2.3 along a, 2.4 along b and 3.0 along c). The plasmon is given for light polarised along c, where the crystal conducts best. That polarisation's ε₁ first rises through zero at 0.91 eV, but with an ε₂ of 25 that is too damped to count as a plasmon. The lowest zero that is sharp, or has little loss, is the plasmon at 20.98 eV.", "For light polarised along c, the ε₂ of the transitions between bands is already over 1 at 0.3 eV, the lowest energy that is looked at, so no onset is given. A clear window, in which it stays under 1 just above the plasmon, is looked for only where the plasmon lies under 5 eV.", "At 633 nm, depending on the polarisation, it reflects 57% along a, 57% along b and 60% along c, a contrast of 3 points.", "The absorption of a small sphere of it in water has no strong, clear peak between 0.5 and 5 eV, but rises to 53 μm² per μm³ by 5 eV. The sphere's plasmon needs ε₁ near −3.5 and a small ε₂.", "From 4.10 eV to 4.66 eV, ε₁ is negative for one polarisation and positive for another, and that is the widest of several such stretches. But to count as hyperbolic it has to be larger in size than ε₂ in both, and no such range is 0.05 eV wide. Within that stretch it comes nearest at 4.48 eV, where ε is 0.89 + 7.5i along a, 0.60 + 7.8i along b and −0.59 + 8.3i along c."]}, "run_times": {"this_property": ["r²SCAN single point with independent-particle optics (16 atoms, 288 k-points, 144-point k-mesh for the optics, 227 bands, k·p interpolation between the k-points): 3.5 min on 4 vCPUs (AMD EPYC)."]}}